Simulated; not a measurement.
{"material": "amorphous Hf₀.₇In₀.₃O₁.₈₅ on 4H-SiC", "family": "amorphous insulators on GaN and silicon carbide", "design": {"channel": "4H-SiC", "host": "Hf", "guest": "In", "share": 0.3, "nitrogen": 0}, "what": "one periodic stack of amorphous Hf₀.₇In₀.₃O₁.₈₅ and 4H-SiC(0001), with two interfaces", "formula": "Hf24In10C120H24O75Si120", "method": "Quenched from the melt with the learned potential PET-MAD, and partly relaxed in r²SCAN with the channel's inner planes held. The barriers use this stack's line-up, HSE06 edges for the channel, and dielectric-dependent PBE0 edges for the vibrating glass. The channel is two mirrored halves, whose backs are capped with hydrogen and face each other across a gap.", "check_against_measurements": {"summary": "Barriers for holes were compared with 18 photoemission values from three groups, mostly of simple oxides on GaN. A change of insulator within one group's values was 0.63 eV off, against 1.03 eV for predicting no change, but among the metal oxides alone it was hardly better than predicting no change. Barriers for electrons failed the same check (1.6 eV off, no better than no change), and oxynitrides, the interface's own dipole and the other properties are unchecked.", "properties": {"barrier for holes": {"bar": "missed, with an error in a change of 0.63 eV, where 0.5 was allowed and predicting no change gives 1.03", "least_change_taken_as_resolved": "0.65 eV"}}, "failed": {"barrier for electrons": "an error in a change of 1.63 eV, against a bar of 0.50 and 1.60 for predicting no change"}}, "known_limit": "Against 12 measured cases on GaN and SiC, ten of this method's conduction edges were within about 0.8 eV, as often high as low. MgO's was about 3 eV too low, and that of an oxide of Al and Ti 1.5 eV too high. So a change in the barrier for electrons between insulators was no better than predicting none.", "caveats": ["By our own rule, a cell is partly crystallised if its cations' strongest Bragg peak is over half a perfect crystal's. Glassy ones have 0.15 to 0.4 of it, and some lie between.", "The hybrid's gaps of these glasses can miss those of real films by about 2 eV either way. Silica's is 9.9 eV against a measured 8.9 (Afanas'ev and Stesmans, 2000), and MgO's barriers on GaN are 2.3 eV for holes and 0.1 for electrons, against a measured 1.2 and 2.8 (Supardan and colleagues, 2019)."], "against_photoemission": "This very pair wasn't compared. In the check's HfO₂ on 4H-SiC, the insulator's conduction edge over the channel's valence edge is 0.23 eV above one group's measured value, and the barrier for holes is 0.57 eV above one group's measured value. This design may miss by another amount.", "quench_ps": 13.8, "partly_crystallised": false, "strongest_bragg_peak_of_the_cations": 0.478, "barriers_ev": {"electrons": -0.25, "holes": 1.99}, "r2scan_gap_at_one_k_point_ev": 2.346, "largest_force_left_ev_angstrom": 0.371, "structure_from_learned_potential": {"lattice_angstrom": [[9.228, 5.328, 0.0], [-9.228, 5.328, 0.0], [0.0, 0.0, 43.846]], "sites_fractional": [["Si", 0.0008, 0.5036, 0.625], ["Si", 0.1633, 0.8357, 0.6254], ["Si", 0.9983, 0.0021, 0.6252], ["Si", 0.166, 0.3388, 0.6248], ["Si", 0.3336, 0.6699, 0.6249], ["Si", 0.3332, 0.1697, 0.6245], ["Si", 0.4955, 0.4993, 0.6254], ["Si", 0.6646, 0.8352, 0.625], ["Si", 0.4947, 0.0013, 0.6256], ["Si", 0.6633, 0.3355, 0.6258], ["Si", 0.8284, 0.6665, 0.6252], ["Si", 0.8292, 0.1679, 0.6252], ["C", 0.166, 0.6703, 0.6108], ["C", 0.3292, 0.0005, 0.6107], ["C", 0.1644, 0.1693, 0.6112], ["C", 0.3319, 0.5021, 0.6104], ["C", 0.4996, 0.8362, 0.6108], ["C", 0.4983, 0.335, 0.6103], ["C", 0.6637, 0.6674, 0.6112], ["C", 0.8323, 0.0018, 0.6109], ["C", 0.6636, 0.1684, 0.6113], ["C", 0.8327, 0.5022, 0.6114], ["C", 0.9957, 0.8339, 0.6112], ["C", 0.9972, 0.335, 0.6111], ["Si", 0.1666, 0.6675, 0.5677], ["Si", 0.3327, 0.9998, 0.5677], ["Si", 0.1661, 0.1671, 0.5678], ["Si", 0.3332, 0.5002, 0.5676], ["Si", 0.5, 0.8339, 0.5678], ["Si", 0.4997, 0.3335, 0.5676], ["Si", 0.6661, 0.6667, 0.5678], ["Si", 0.8332, 0.0003, 0.5677], ["Si", 0.666, 0.167, 0.568], ["Si", 0.8332, 0.5004, 0.5679], ["Si", 0.9991, 0.8333, 0.5678], ["Si", 0.9993, 0.3336, 0.5678], ["C", 0.1667, 0.5, 0.5534], ["C", 0.3333, 0.8333, 0.5534], ["C", 0.1667, 1.0, 0.5534], ["C", 0.3333, 0.3333, 0.5534], ["C", 0.5, 0.6667, 0.5534], ["C", 0.5, 0.1667, 0.5534], ["C", 0.6667, 0.5, 0.5534], ["C", 0.8333, 0.8333, 0.5534], ["C", 0.6667, 1.0, 0.5534], ["C", 0.8333, 0.3333, 0.5534], ["C", 0.0, 0.6667, 0.5534], ["C", 0.0, 0.1667, 0.5534], ["Si", 0.1667, 0.5, 0.5102], ["Si", 0.3333, 0.8333, 0.5102], ["Si", 0.1667, 1.0, 0.5102], ["Si", 0.3333, 0.3333, 0.5102], ["Si", 0.5, 0.6667, 0.5102], ["Si", 0.5, 0.1667, 0.5102], ["Si", 0.6667, 0.5, 0.5102], ["Si", 0.8333, 0.8333, 0.5102], ["Si", 0.6667, 1.0, 0.5102], ["Si", 0.8333, 0.3333, 0.5102], ["Si", 0.0, 0.6667, 0.5102], ["Si", 0.0, 0.1667, 0.5102], ["C", 0.1667, 0.6667, 0.4958], ["C", 0.3333, 0.0, 0.4958], ["C", 0.1667, 0.1667, 0.4958], ["C", 0.3333, 0.5, 0.4958], ["C", 0.5, 0.8333, 0.4958], ["C", 0.5, 0.3333, 0.4958], ["C", 0.6667, 0.6667, 0.4958], ["C", 0.8333, 0.0, 0.4958], ["C", 0.6667, 0.1667, 0.4958], ["C", 0.8333, 0.5, 0.4958], ["C", 0.0, 0.8333, 0.4958], ["C", 0.0, 0.3333, 0.4958], ["Si", 0.1667, 0.6667, 0.4527], ["Si", 0.3333, 0.0, 0.4527], ["Si", 0.1667, 0.1667, 0.4527], ["Si", 0.3333, 0.5, 0.4527], ["Si", 0.5, 0.8333, 0.4527], ["Si", 0.5, 0.3333, 0.4527], ["Si", 0.6667, 0.6667, 0.4527], ["Si", 0.8333, 0.0, 0.4527], ["Si", 0.6667, 0.1667, 0.4527], ["Si", 0.8333, 0.5, 0.4527], ["Si", 0.0, 0.8333, 0.4527], ["Si", 0.0, 0.3333, 0.4527], ["C", 1.0, 0.5, 0.4385], ["C", 0.1667, 0.8333, 0.4385], ["C", 0.0, 0.0, 0.4385], ["C", 0.1667, 0.3333, 0.4385], ["C", 0.3333, 0.6667, 0.4385], ["C", 0.3333, 0.1667, 0.4385], ["C", 0.5, 0.5, 0.4385], ["C", 0.6667, 0.8333, 0.4385], ["C", 0.5, 1.0, 0.4385], ["C", 0.6667, 0.3333, 0.4385], ["C", 0.8333, 0.6667, 0.4385], ["C", 0.8333, 0.1667, 0.4385], ["Si", 1.0, 0.5, 0.3953], ["Si", 0.1667, 0.8333, 0.3953], ["Si", 0.0, 0.0, 0.3953], ["Si", 0.1667, 0.3333, 0.3953], ["Si", 0.3333, 0.6667, 0.3953], ["Si", 0.3333, 0.1667, 0.3953], ["Si", 0.5, 0.5, 0.3953], ["Si", 0.6667, 0.8333, 0.3953], ["Si", 0.5, 1.0, 0.3953], ["Si", 0.6667, 0.3333, 0.3953], ["Si", 0.8333, 0.6667, 0.3953], ["Si", 0.8333, 0.1667, 0.3953], ["C", 0.1667, 0.6667, 0.3809], ["C", 0.3333, 0.0, 0.3809], ["C", 0.1667, 0.1667, 0.3809], ["C", 0.3333, 0.5, 0.3809], ["C", 0.5, 0.8333, 0.3809], ["C", 0.5, 0.3333, 0.3809], ["C", 0.6667, 0.6667, 0.3809], ["C", 0.8333, 0.0, 0.3809], ["C", 0.6667, 0.1667, 0.3809], ["C", 0.8333, 0.5, 0.3809], ["C", 0.0, 0.8333, 0.3809], ["C", 0.0, 0.3333, 0.3809], ["H", 0.1667, 0.6667, 0.3565], ["H", 0.3333, 0.0, 0.3565], ["H", 0.1667, 0.1667, 0.3565], ["H", 0.3333, 0.5, 0.3565], ["H", 0.5, 0.8333, 0.3565], ["H", 0.5, 0.3333, 0.3565], ["H", 0.6667, 0.6667, 0.3565], ["H", 0.8333, 0.0, 0.3565], ["H", 0.6667, 0.1667, 0.3565], ["H", 0.8333, 0.5, 0.3565], ["H", 0.0, 0.8333, 0.3565], ["H", 0.0, 0.3333, 0.3565], ["Si", 0.9986, 0.5004, 0.0001], ["Si", 0.1672, 0.8323, 0.0006], ["Si", 0.9982, 1.0, 0.9998], ["Si", 0.1716, 0.3371, 0.9995], ["Si", 0.3298, 0.6607, 0.9987], ["Si", 0.3308, 0.1659, 0.9998], ["Si", 0.5032, 0.5057, 0.9993], ["Si", 0.6659, 0.835, 0.0011], ["Si", 0.4999, 0.9998, 0.0008], ["Si", 0.6644, 0.3322, 0.9989], ["Si", 0.835, 0.6661, 0.001], ["Si", 0.8293, 0.1627, 0.9995], ["C", 0.166, 0.6657, 0.0141], ["C", 0.3329, 0.9999, 0.0141], ["C", 0.1654, 0.1672, 0.0142], ["C", 0.3353, 0.5004, 0.0148], ["C", 0.4969, 0.8309, 0.0139], ["C", 0.4988, 0.3346, 0.013], ["C", 0.6697, 0.6695, 0.0144], ["C", 0.8326, 1.0, 0.0147], ["C", 0.6656, 0.1665, 0.0145], ["C", 0.8318, 0.4987, 0.0145], ["C", 0.0012, 0.8341, 0.0142], ["C", 0.9997, 0.3325, 0.0127], ["Si", 0.1667, 0.6664, 0.0573], ["Si", 0.3333, 0.0001, 0.0574], ["Si", 0.1665, 0.1671, 0.0572], ["Si", 0.3337, 0.4999, 0.0574], ["Si", 0.4992, 0.8326, 0.0573], ["Si", 0.4996, 0.3337, 0.0567], ["Si", 0.6671, 0.667, 0.0575], ["Si", 0.8333, 0.0002, 0.0576], ["Si", 0.6666, 0.1668, 0.0573], ["Si", 0.8329, 0.4995, 0.0574], ["Si", 0.0003, 0.8335, 0.0575], ["Si", 0.9999, 0.3331, 0.0568], ["C", 0.1667, 0.5, 0.0717], ["C", 0.3333, 0.8333, 0.0717], ["C", 0.1667, 1.0, 0.0717], ["C", 0.3333, 0.3333, 0.0717], ["C", 0.5, 0.6667, 0.0717], ["C", 0.5, 0.1667, 0.0717], ["C", 0.6667, 0.5, 0.0717], ["C", 0.8333, 0.8333, 0.0717], ["C", 0.6667, 1.0, 0.0717], ["C", 0.8333, 0.3333, 0.0717], ["C", 0.0, 0.6667, 0.0717], ["C", 0.0, 0.1667, 0.0717], ["Si", 0.1667, 0.5, 0.1148], ["Si", 0.3333, 0.8333, 0.1148], ["Si", 0.1667, 1.0, 0.1148], ["Si", 0.3333, 0.3333, 0.1148], ["Si", 0.5, 0.6667, 0.1148], ["Si", 0.5, 0.1667, 0.1148], ["Si", 0.6667, 0.5, 0.1148], ["Si", 0.8333, 0.8333, 0.1148], ["Si", 0.6667, 1.0, 0.1148], ["Si", 0.8333, 0.3333, 0.1148], ["Si", 0.0, 0.6667, 0.1148], ["Si", 0.0, 0.1667, 0.1148], ["C", 0.1667, 0.6667, 0.1292], ["C", 0.3333, 0.0, 0.1292], ["C", 0.1667, 0.1667, 0.1292], ["C", 0.3333, 0.5, 0.1292], ["C", 0.5, 0.8333, 0.1292], ["C", 0.5, 0.3333, 0.1292], ["C", 0.6667, 0.6667, 0.1292], ["C", 0.8333, 0.0, 0.1292], ["C", 0.6667, 0.1667, 0.1292], ["C", 0.8333, 0.5, 0.1292], ["C", 0.0, 0.8333, 0.1292], ["C", 0.0, 0.3333, 0.1292], ["Si", 0.1667, 0.6667, 0.1723], ["Si", 0.3333, 0.0, 0.1723], ["Si", 0.1667, 0.1667, 0.1723], ["Si", 0.3333, 0.5, 0.1723], ["Si", 0.5, 0.8333, 0.1723], ["Si", 0.5, 0.3333, 0.1723], ["Si", 0.6667, 0.6667, 0.1723], ["Si", 0.8333, 0.0, 0.1723], ["Si", 0.6667, 0.1667, 0.1723], ["Si", 0.8333, 0.5, 0.1723], ["Si", 0.0, 0.8333, 0.1723], ["Si", 0.0, 0.3333, 0.1723], ["C", 1.0, 0.5, 0.1865], ["C", 0.1667, 0.8333, 0.1865], ["C", 0.0, 0.0, 0.1865], ["C", 0.1667, 0.3333, 0.1865], ["C", 0.3333, 0.6667, 0.1865], ["C", 0.3333, 0.1667, 0.1865], ["C", 0.5, 0.5, 0.1865], ["C", 0.6667, 0.8333, 0.1865], ["C", 0.5, 1.0, 0.1865], ["C", 0.6667, 0.3333, 0.1865], ["C", 0.8333, 0.6667, 0.1865], ["C", 0.8333, 0.1667, 0.1865], ["Si", 1.0, 0.5, 0.2297], ["Si", 0.1667, 0.8333, 0.2297], ["Si", 0.0, 0.0, 0.2297], ["Si", 0.1667, 0.3333, 0.2297], ["Si", 0.3333, 0.6667, 0.2297], ["Si", 0.3333, 0.1667, 0.2297], ["Si", 0.5, 0.5, 0.2297], ["Si", 0.6667, 0.8333, 0.2297], ["Si", 0.5, 1.0, 0.2297], ["Si", 0.6667, 0.3333, 0.2297], ["Si", 0.8333, 0.6667, 0.2297], ["Si", 0.8333, 0.1667, 0.2297], ["C", 0.1667, 0.6667, 0.2441], ["C", 0.3333, 0.0, 0.2441], ["C", 0.1667, 0.1667, 0.2441], ["C", 0.3333, 0.5, 0.2441], ["C", 0.5, 0.8333, 0.2441], ["C", 0.5, 0.3333, 0.2441], ["C", 0.6667, 0.6667, 0.2441], ["C", 0.8333, 0.0, 0.2441], ["C", 0.6667, 0.1667, 0.2441], ["C", 0.8333, 0.5, 0.2441], ["C", 0.0, 0.8333, 0.2441], ["C", 0.0, 0.3333, 0.2441], ["H", 0.1667, 0.6667, 0.2685], ["H", 0.3333, 0.0, 0.2685], ["H", 0.1667, 0.1667, 0.2685], ["H", 0.3333, 0.5, 0.2685], ["H", 0.5, 0.8333, 0.2685], ["H", 0.5, 0.3333, 0.2685], ["H", 0.6667, 0.6667, 0.2685], ["H", 0.8333, 0.0, 0.2685], ["H", 0.6667, 0.1667, 0.2685], ["H", 0.8333, 0.5, 0.2685], ["H", 0.0, 0.8333, 0.2685], ["H", 0.0, 0.3333, 0.2685], ["O", 0.4762, 0.7491, 0.9149], ["O", 0.3167, 0.6359, 0.9623], ["O", 0.1532, 0.4549, 0.7921], ["Hf", 0.6861, 0.2299, 0.8159], ["In", 0.8095, 0.8243, 0.6944], ["In", 0.6354, 0.9962, 0.6891], ["O", 0.4078, 0.4444, 0.7719], ["O", 0.1582, 0.1642, 0.7172], ["Hf", 0.9273, 0.4819, 0.8611], ["Hf", 0.6427, 0.6357, 0.8608], ["In", 0.4417, 0.9547, 0.747], ["O", 0.8217, 0.5048, 0.7145], ["O", 0.3297, 0.3295, 0.913], ["O", 0.9277, 0.7818, 0.9103], ["O", 0.6522, 0.651, 0.7207], ["O", 0.1513, 0.7519, 0.8953], ["O", 0.7344, 0.146, 0.9039], ["O", 0.3302, 0.6634, 0.6616], ["O", 0.1822, 0.0314, 0.9074], ["Hf", 0.2014, 0.5277, 0.6932], ["Hf", 0.0596, 0.8734, 0.8706], ["O", 0.0941, 0.8102, 0.8265], ["O", 0.0389, 0.3501, 0.7208], ["Hf", 0.1024, 0.8745, 0.7578], ["Hf", 0.8724, 0.6669, 0.8058], ["Hf", 0.1983, 0.0342, 0.6923], ["O", 0.6617, 0.3505, 0.6625], ["O", 0.5185, 0.5353, 0.9625], ["O", 0.6819, 0.4126, 0.7849], ["O", 0.8118, 0.1473, 0.9622], ["O", 0.4423, 0.9546, 0.9031], ["O", 0.2852, 0.9845, 0.7268], ["Hf", 0.3425, 0.7515, 0.8795], ["In", 0.3273, 0.9974, 0.9345], ["Hf", 0.7482, 0.753, 0.9325], ["O", 0.1621, 0.352, 0.6623], ["O", 0.3941, 0.8725, 0.8397], ["O", 0.7224, 0.072, 0.8351], ["Hf", 0.6204, 0.4676, 0.6925], ["Hf", 0.612, 0.9594, 0.9286], ["O", 0.4965, 0.996, 0.963], ["O", 0.6681, 0.8439, 0.9632], ["O", 0.1658, 0.8246, 0.9622], ["O", 0.1458, 0.838, 0.6631], ["O", 0.8037, 0.2564, 0.7773], ["In", 0.0011, 0.1849, 0.6903], ["O", 0.998, 0.6617, 0.7695], ["O", 0.9002, 0.4908, 0.9071], ["O", 0.9559, 0.9841, 0.8533], ["Hf", 0.3248, 0.9931, 0.8151], ["O", 0.9905, 0.5065, 0.9625], ["O", 0.9664, 0.3158, 0.8575], ["O", 0.0031, 0.84, 0.7144], ["O", 0.2172, 0.0558, 0.7853], ["O", 0.8242, 0.0104, 0.7152], ["O", 0.5264, 0.034, 0.7921], ["Hf", 0.5599, 0.8704, 0.815], ["O", 0.608, 0.5982, 0.9058], ["O", 0.1717, 0.6115, 0.845], ["O", 0.553, 0.7566, 0.8528], ["O", 0.3121, 0.149, 0.9625], ["In", 0.0532, 0.0644, 0.8104], ["O", 0.6643, 0.3301, 0.9621], ["O", 0.8546, 0.6691, 0.8551], ["Hf", 0.0105, 0.6722, 0.9327], ["O", 0.6703, 0.8425, 0.6627], ["O", 0.006, 0.1556, 0.7741], ["O", 0.1907, 0.3437, 0.9618], ["In", 0.8164, 0.3149, 0.9366], ["In", 0.1863, 0.3411, 0.7543], ["O", 0.0256, 0.1875, 0.9032], ["O", 0.2556, 0.0387, 0.8543], ["O", 0.1535, 0.6624, 0.7152], ["O", 0.6605, 0.6206, 0.8118], ["Hf", 0.8599, 0.1008, 0.8754], ["O", 0.657, 0.1301, 0.7298], ["O", 0.2258, 0.2635, 0.8311], ["O", 0.4843, 0.4398, 0.8514], ["O", 0.9352, 0.5162, 0.8156], ["O", 0.8225, 0.6625, 0.6641], ["O", 0.9359, 0.8595, 0.7846], ["O", 0.5454, 0.3237, 0.7256], ["Hf", 0.504, 0.4055, 0.805], ["O", 0.2615, 0.8391, 0.7779], ["O", 0.4965, 0.4954, 0.6624], ["O", 0.7616, 0.9157, 0.9052], ["O", 0.3335, 0.5291, 0.7251], ["Hf", 0.8094, 0.0852, 0.7575], ["O", 0.0025, 0.0031, 0.6638], ["In", 0.1871, 0.4242, 0.8438], ["Hf", 0.9998, 0.6602, 0.6922], ["Hf", 0.1403, 0.1647, 0.9345], ["O", 0.4159, 0.7121, 0.7871], ["O", 0.6908, 0.9004, 0.7775], ["Hf", 0.3783, 0.5342, 0.9298], ["O", 0.4798, 0.2113, 0.8196], ["O", 0.9946, 0.0019, 0.9626], ["O", 0.4844, 0.0, 0.6624], ["O", 0.0162, 0.5182, 0.6629], ["O", 0.2801, 0.5344, 0.8877], ["O", 0.7249, 0.3478, 0.8532], ["O", 0.3296, 0.1668, 0.6616], ["Hf", 0.5032, 0.6667, 0.7494], ["Hf", 0.7214, 0.3429, 0.7442], ["O", 0.8454, 0.6719, 0.9628], ["In", 0.3263, 0.2405, 0.8718], ["Hf", 0.147, 0.6317, 0.7983], ["O", 0.5097, 0.8315, 0.7244], ["O", 0.8248, 0.1609, 0.6628]]}, "structure_after_r2scan": {"lattice_angstrom": [[9.228, 5.328, 0.0], [-9.228, 5.328, 0.0], [0.0, 0.0, 43.846]], "sites_fractional": [["Si", 0.002, 0.5011, 0.6246], ["Si", 0.1657, 0.8337, 0.6249], ["Si", 0.0007, 0.9995, 0.6247], ["Si", 0.1673, 0.3363, 0.6241], ["Si", 0.3344, 0.6669, 0.6251], ["Si", 0.3353, 0.1684, 0.6242], ["Si", 0.4979, 0.4979, 0.625], ["Si", 0.6664, 0.833, 0.6251], ["Si", 0.4967, 0.9995, 0.6259], ["Si", 0.6655, 0.3331, 0.6249], ["Si", 0.8303, 0.6646, 0.6248], ["Si", 0.8304, 0.1655, 0.6251], ["C", 0.1677, 0.6683, 0.6107], ["C", 0.3315, 0.9993, 0.6107], ["C", 0.1663, 0.1676, 0.611], ["C", 0.3336, 0.5005, 0.6103], ["C", 0.5006, 0.8341, 0.6112], ["C", 0.5, 0.3335, 0.61], ["C", 0.6656, 0.6662, 0.6111], ["C", 0.834, 0.9999, 0.6109], ["C", 0.6649, 0.166, 0.6111], ["C", 0.8343, 0.5005, 0.611], ["C", 0.9978, 0.8319, 0.611], ["C", 0.9982, 0.3329, 0.6109], ["Si", 0.167, 0.6672, 0.5677], ["Si", 0.3332, 0.9996, 0.5677], ["Si", 0.1665, 0.1669, 0.5677], ["Si", 0.3336, 0.5, 0.5676], ["Si", 0.5001, 0.8334, 0.568], ["Si", 0.4998, 0.3332, 0.5675], ["Si", 0.6664, 0.6666, 0.5678], ["Si", 0.8334, 0.9999, 0.5678], ["Si", 0.6661, 0.1664, 0.5679], ["Si", 0.8336, 0.5001, 0.5678], ["Si", 0.9993, 0.8328, 0.5677], ["Si", 0.9993, 0.3332, 0.5677], ["C", 0.1667, 0.5, 0.5534], ["C", 0.3333, 0.8333, 0.5534], ["C", 0.1667, 1.0, 0.5534], ["C", 0.3333, 0.3333, 0.5534], ["C", 0.5, 0.6667, 0.5534], ["C", 0.5, 0.1667, 0.5534], ["C", 0.6667, 0.5, 0.5534], ["C", 0.8333, 0.8333, 0.5534], ["C", 0.6667, 1.0, 0.5534], ["C", 0.8333, 0.3333, 0.5534], ["C", 0.0, 0.6667, 0.5534], ["C", 0.0, 0.1667, 0.5534], ["Si", 0.1667, 0.5, 0.5102], ["Si", 0.3333, 0.8333, 0.5102], ["Si", 0.1667, 1.0, 0.5102], ["Si", 0.3333, 0.3333, 0.5102], ["Si", 0.5, 0.6667, 0.5102], ["Si", 0.5, 0.1667, 0.5102], ["Si", 0.6667, 0.5, 0.5102], ["Si", 0.8333, 0.8333, 0.5102], ["Si", 0.6667, 1.0, 0.5102], ["Si", 0.8333, 0.3333, 0.5102], ["Si", 0.0, 0.6667, 0.5102], ["Si", 0.0, 0.1667, 0.5102], ["C", 0.1667, 0.6667, 0.4958], ["C", 0.3333, 0.0, 0.4958], ["C", 0.1667, 0.1667, 0.4958], ["C", 0.3333, 0.5, 0.4958], ["C", 0.5, 0.8333, 0.4958], ["C", 0.5, 0.3333, 0.4958], ["C", 0.6667, 0.6667, 0.4958], ["C", 0.8333, 0.0, 0.4958], ["C", 0.6667, 0.1667, 0.4958], ["C", 0.8333, 0.5, 0.4958], ["C", 0.0, 0.8333, 0.4958], ["C", 0.0, 0.3333, 0.4958], ["Si", 0.1667, 0.6667, 0.4527], ["Si", 0.3333, 0.0, 0.4527], ["Si", 0.1667, 0.1667, 0.4527], ["Si", 0.3333, 0.5, 0.4527], ["Si", 0.5, 0.8333, 0.4527], ["Si", 0.5, 0.3333, 0.4527], ["Si", 0.6667, 0.6667, 0.4527], ["Si", 0.8333, 0.0, 0.4527], ["Si", 0.6667, 0.1667, 0.4527], ["Si", 0.8333, 0.5, 0.4527], ["Si", 0.0, 0.8333, 0.4527], ["Si", 0.0, 0.3333, 0.4527], ["C", 1.0, 0.5, 0.4385], ["C", 0.1667, 0.8333, 0.4385], ["C", 0.0, 0.0, 0.4385], ["C", 0.1667, 0.3333, 0.4385], ["C", 0.3333, 0.6667, 0.4385], ["C", 0.3333, 0.1667, 0.4385], ["C", 0.5, 0.5, 0.4385], ["C", 0.6667, 0.8333, 0.4385], ["C", 0.5, 1.0, 0.4385], ["C", 0.6667, 0.3333, 0.4385], ["C", 0.8333, 0.6667, 0.4385], ["C", 0.8333, 0.1667, 0.4385], ["Si", 1.0, 0.5, 0.3953], ["Si", 0.1667, 0.8333, 0.3953], ["Si", 0.0, 0.0, 0.3953], ["Si", 0.1667, 0.3333, 0.3953], ["Si", 0.3333, 0.6667, 0.3953], ["Si", 0.3333, 0.1667, 0.3953], ["Si", 0.5, 0.5, 0.3953], ["Si", 0.6667, 0.8333, 0.3953], ["Si", 0.5, 1.0, 0.3953], ["Si", 0.6667, 0.3333, 0.3953], ["Si", 0.8333, 0.6667, 0.3953], ["Si", 0.8333, 0.1667, 0.3953], ["C", 0.1667, 0.6667, 0.3809], ["C", 0.3333, 0.0, 0.3809], ["C", 0.1667, 0.1667, 0.3809], ["C", 0.3333, 0.5, 0.3809], ["C", 0.5, 0.8333, 0.3809], ["C", 0.5, 0.3333, 0.3809], ["C", 0.6667, 0.6667, 0.3809], ["C", 0.8333, 0.0, 0.3809], ["C", 0.6667, 0.1667, 0.3809], ["C", 0.8333, 0.5, 0.3809], ["C", 0.0, 0.8333, 0.3809], ["C", 0.0, 0.3333, 0.3809], ["H", 0.1667, 0.6667, 0.3565], ["H", 0.3333, 0.0, 0.3565], ["H", 0.1667, 0.1667, 0.3565], ["H", 0.3333, 0.5, 0.3565], ["H", 0.5, 0.8333, 0.3565], ["H", 0.5, 0.3333, 0.3565], ["H", 0.6667, 0.6667, 0.3565], ["H", 0.8333, 0.0, 0.3565], ["H", 0.6667, 0.1667, 0.3565], ["H", 0.8333, 0.5, 0.3565], ["H", 0.0, 0.8333, 0.3565], ["H", 0.0, 0.3333, 0.3565], ["Si", 0.9988, 0.4988, 0.0002], ["Si", 0.1667, 0.8308, 0.0003], ["Si", 0.9984, 0.9999, 0.0], ["Si", 0.1714, 0.3368, 0.0], ["Si", 0.3321, 0.6639, 0.0002], ["Si", 0.3316, 0.1674, 0.9998], ["Si", 0.5029, 0.5036, 0.9994], ["Si", 0.6655, 0.8334, 0.0011], ["Si", 0.5016, 0.0003, 0.0011], ["Si", 0.6645, 0.3308, 0.999], ["Si", 0.8354, 0.6643, 0.001], ["Si", 0.8307, 0.1623, 0.9998], ["C", 0.1659, 0.6653, 0.0143], ["C", 0.333, 1.0, 0.0136], ["C", 0.1657, 0.1671, 0.0142], ["C", 0.3356, 0.5005, 0.0149], ["C", 0.4987, 0.8322, 0.0146], ["C", 0.4992, 0.3339, 0.0133], ["C", 0.6696, 0.6679, 0.0142], ["C", 0.8325, 0.9985, 0.0147], ["C", 0.6668, 0.1663, 0.0147], ["C", 0.8321, 0.4974, 0.0145], ["C", 0.0014, 0.8337, 0.014], ["C", 0.0004, 0.332, 0.0131], ["Si", 0.1664, 0.6662, 0.0574], ["Si", 0.3331, 1.0, 0.0573], ["Si", 0.1665, 0.167, 0.0573], ["Si", 0.3337, 0.4998, 0.0575], ["Si", 0.4997, 0.833, 0.0575], ["Si", 0.4997, 0.3335, 0.0569], ["Si", 0.6671, 0.6667, 0.0574], ["Si", 0.8331, 0.9998, 0.0576], ["Si", 0.6668, 0.1667, 0.0574], ["Si", 0.8328, 0.4992, 0.0574], ["Si", 0.0003, 0.8334, 0.0573], ["Si", 0.0, 0.333, 0.0569], ["C", 0.1667, 0.5, 0.0717], ["C", 0.3333, 0.8333, 0.0717], ["C", 0.1667, 1.0, 0.0717], ["C", 0.3333, 0.3333, 0.0717], ["C", 0.5, 0.6667, 0.0717], ["C", 0.5, 0.1667, 0.0717], ["C", 0.6667, 0.5, 0.0717], ["C", 0.8333, 0.8333, 0.0717], ["C", 0.6667, 1.0, 0.0717], ["C", 0.8333, 0.3333, 0.0717], ["C", 0.0, 0.6667, 0.0717], ["C", 0.0, 0.1667, 0.0717], ["Si", 0.1667, 0.5, 0.1148], ["Si", 0.3333, 0.8333, 0.1148], ["Si", 0.1667, 1.0, 0.1148], ["Si", 0.3333, 0.3333, 0.1148], ["Si", 0.5, 0.6667, 0.1148], ["Si", 0.5, 0.1667, 0.1148], ["Si", 0.6667, 0.5, 0.1148], ["Si", 0.8333, 0.8333, 0.1148], ["Si", 0.6667, 1.0, 0.1148], ["Si", 0.8333, 0.3333, 0.1148], ["Si", 0.0, 0.6667, 0.1148], ["Si", 0.0, 0.1667, 0.1148], ["C", 0.1667, 0.6667, 0.1292], ["C", 0.3333, 0.0, 0.1292], ["C", 0.1667, 0.1667, 0.1292], ["C", 0.3333, 0.5, 0.1292], ["C", 0.5, 0.8333, 0.1292], ["C", 0.5, 0.3333, 0.1292], ["C", 0.6667, 0.6667, 0.1292], ["C", 0.8333, 0.0, 0.1292], ["C", 0.6667, 0.1667, 0.1292], ["C", 0.8333, 0.5, 0.1292], ["C", 0.0, 0.8333, 0.1292], ["C", 0.0, 0.3333, 0.1292], ["Si", 0.1667, 0.6667, 0.1723], ["Si", 0.3333, 0.0, 0.1723], ["Si", 0.1667, 0.1667, 0.1723], ["Si", 0.3333, 0.5, 0.1723], ["Si", 0.5, 0.8333, 0.1723], ["Si", 0.5, 0.3333, 0.1723], ["Si", 0.6667, 0.6667, 0.1723], ["Si", 0.8333, 0.0, 0.1723], ["Si", 0.6667, 0.1667, 0.1723], ["Si", 0.8333, 0.5, 0.1723], ["Si", 0.0, 0.8333, 0.1723], ["Si", 0.0, 0.3333, 0.1723], ["C", 1.0, 0.5, 0.1865], ["C", 0.1667, 0.8333, 0.1865], ["C", 0.0, 0.0, 0.1865], ["C", 0.1667, 0.3333, 0.1865], ["C", 0.3333, 0.6667, 0.1865], ["C", 0.3333, 0.1667, 0.1865], ["C", 0.5, 0.5, 0.1865], ["C", 0.6667, 0.8333, 0.1865], ["C", 0.5, 1.0, 0.1865], ["C", 0.6667, 0.3333, 0.1865], ["C", 0.8333, 0.6667, 0.1865], ["C", 0.8333, 0.1667, 0.1865], ["Si", 1.0, 0.5, 0.2297], ["Si", 0.1667, 0.8333, 0.2297], ["Si", 0.0, 0.0, 0.2297], ["Si", 0.1667, 0.3333, 0.2297], ["Si", 0.3333, 0.6667, 0.2297], ["Si", 0.3333, 0.1667, 0.2297], ["Si", 0.5, 0.5, 0.2297], ["Si", 0.6667, 0.8333, 0.2297], ["Si", 0.5, 1.0, 0.2297], ["Si", 0.6667, 0.3333, 0.2297], ["Si", 0.8333, 0.6667, 0.2297], ["Si", 0.8333, 0.1667, 0.2297], ["C", 0.1667, 0.6667, 0.2441], ["C", 0.3333, 0.0, 0.2441], ["C", 0.1667, 0.1667, 0.2441], ["C", 0.3333, 0.5, 0.2441], ["C", 0.5, 0.8333, 0.2441], ["C", 0.5, 0.3333, 0.2441], ["C", 0.6667, 0.6667, 0.2441], ["C", 0.8333, 0.0, 0.2441], ["C", 0.6667, 0.1667, 0.2441], ["C", 0.8333, 0.5, 0.2441], ["C", 0.0, 0.8333, 0.2441], ["C", 0.0, 0.3333, 0.2441], ["H", 0.1667, 0.6667, 0.2685], ["H", 0.3333, 0.0, 0.2685], ["H", 0.1667, 0.1667, 0.2685], ["H", 0.3333, 0.5, 0.2685], ["H", 0.5, 0.8333, 0.2685], ["H", 0.5, 0.3333, 0.2685], ["H", 0.6667, 0.6667, 0.2685], ["H", 0.8333, 0.0, 0.2685], ["H", 0.6667, 0.1667, 0.2685], ["H", 0.8333, 0.5, 0.2685], ["H", 0.0, 0.8333, 0.2685], ["H", 0.0, 0.3333, 0.2685], ["O", 0.4796, 0.7286, 0.9105], ["O", 0.3282, 0.6522, 0.9634], ["O", 0.1784, 0.4702, 0.7782], ["Hf", 0.688, 0.2284, 0.814], ["In", 0.8164, 0.8201, 0.6938], ["In", 0.6378, 0.9898, 0.6893], ["O", 0.4251, 0.4421, 0.7706], ["O", 0.1661, 0.1555, 0.7163], ["Hf", 0.9308, 0.4902, 0.8624], ["Hf", 0.6694, 0.636, 0.8597], ["In", 0.4492, 0.9456, 0.7491], ["O", 0.8249, 0.4995, 0.713], ["O", 0.3125, 0.3398, 0.906], ["O", 0.9391, 0.7889, 0.9127], ["O", 0.659, 0.646, 0.7202], ["O", 0.1328, 0.7305, 0.8913], ["O", 0.7152, 0.1305, 0.9049], ["O", 0.3273, 0.6559, 0.6619], ["O", 0.184, 0.0352, 0.9098], ["Hf", 0.1964, 0.516, 0.6924], ["Hf", 0.0685, 0.8858, 0.8732], ["O", 0.1042, 0.8537, 0.8286], ["O", 0.0312, 0.3273, 0.7204], ["Hf", 0.1111, 0.8678, 0.7574], ["Hf", 0.9137, 0.6875, 0.807], ["Hf", 0.2115, 0.0262, 0.6919], ["O", 0.6657, 0.3447, 0.6617], ["O", 0.5113, 0.5259, 0.9623], ["O", 0.6664, 0.3736, 0.7825], ["O", 0.8184, 0.1474, 0.9625], ["O", 0.4236, 0.9273, 0.9059], ["O", 0.2957, 0.9746, 0.7268], ["Hf", 0.3254, 0.7308, 0.8811], ["In", 0.33, 0.0015, 0.9364], ["Hf", 0.7536, 0.7492, 0.9327], ["O", 0.163, 0.3454, 0.6617], ["O", 0.3867, 0.8414, 0.8383], ["O", 0.7171, 0.0798, 0.8385], ["Hf", 0.625, 0.4606, 0.691], ["Hf", 0.6017, 0.9426, 0.9289], ["O", 0.5, 0.9967, 0.9633], ["O", 0.6618, 0.8349, 0.9633], ["O", 0.1651, 0.8213, 0.9618], ["O", 0.1512, 0.8347, 0.6628], ["O", 0.8171, 0.2574, 0.7778], ["In", 0.0042, 0.1727, 0.6882], ["O", 0.9805, 0.6599, 0.7673], ["O", 0.8822, 0.4817, 0.9081], ["O", 0.9586, 0.9873, 0.8563], ["Hf", 0.3278, 0.9885, 0.8172], ["O", 0.992, 0.5019, 0.9626], ["O", 0.9506, 0.3125, 0.8604], ["O", 0.0134, 0.839, 0.7139], ["O", 0.2374, 0.0573, 0.7856], ["O", 0.8293, 0.0025, 0.7148], ["O", 0.5259, 0.0335, 0.7938], ["Hf", 0.5832, 0.8796, 0.8159], ["O", 0.6374, 0.5975, 0.9043], ["O", 0.264, 0.5719, 0.8463], ["O", 0.6305, 0.7924, 0.8506], ["O", 0.3147, 0.1583, 0.9622], ["In", 0.0689, 0.0673, 0.812], ["O", 0.6607, 0.3247, 0.9623], ["O", 0.8782, 0.6745, 0.8577], ["Hf", 0.0093, 0.6626, 0.9327], ["O", 0.6729, 0.8379, 0.6629], ["O", 0.0305, 0.1616, 0.7752], ["O", 0.1921, 0.3446, 0.9621], ["In", 0.8104, 0.3054, 0.9367], ["In", 0.2032, 0.3247, 0.7502], ["O", 0.0195, 0.1938, 0.9034], ["O", 0.2885, 0.0284, 0.8613], ["O", 0.1531, 0.6509, 0.7151], ["O", 0.6928, 0.6102, 0.811], ["Hf", 0.8439, 0.0855, 0.8757], ["O", 0.6651, 0.1226, 0.7301], ["O", 0.2121, 0.2483, 0.8389], ["O", 0.4938, 0.4503, 0.8498], ["O", 0.0279, 0.5806, 0.8228], ["O", 0.8259, 0.6585, 0.6637], ["O", 0.9555, 0.8714, 0.7854], ["O", 0.5516, 0.3146, 0.7236], ["Hf", 0.5228, 0.4095, 0.8043], ["O", 0.2627, 0.823, 0.7804], ["O", 0.5013, 0.4931, 0.662], ["O", 0.7649, 0.9176, 0.9078], ["O", 0.3408, 0.5094, 0.7203], ["Hf", 0.8425, 0.1035, 0.7561], ["O", 0.0076, 0.997, 0.6633], ["In", 0.168, 0.371, 0.8699], ["Hf", 0.0039, 0.6561, 0.692], ["Hf", 0.1359, 0.1644, 0.9344], ["O", 0.4498, 0.7146, 0.7872], ["O", 0.7245, 0.9395, 0.7815], ["Hf", 0.3649, 0.5322, 0.933], ["O", 0.4799, 0.211, 0.8246], ["O", 0.9961, 0.0054, 0.9627], ["O", 0.4871, 0.9973, 0.6628], ["O", 0.0167, 0.5134, 0.6625], ["O", 0.2103, 0.5329, 0.9042], ["O", 0.7418, 0.3861, 0.8448], ["O", 0.3337, 0.1654, 0.6613], ["Hf", 0.5015, 0.6458, 0.7457], ["Hf", 0.7279, 0.3343, 0.7419], ["O", 0.8467, 0.6661, 0.963], ["In", 0.3675, 0.2435, 0.8685], ["Hf", 0.2281, 0.6279, 0.8033], ["O", 0.5125, 0.8215, 0.7252], ["O", 0.8261, 0.1567, 0.6627]]}, "definitions": "The barrier for holes is the channel's valence edge less the insulator's, and that for electrons is the insulator's conduction edge less the channel's. By our own rule, the glass's valence edge passes over one filled level for every 20 anions, which in oxides usually puts it 0.2 to 0.7 eV under the highest, and with nitrogen can put it further. Its conduction edge passes over up to as many empty levels that are spread over fewer than ten atoms.", "run_times": ["r²SCAN and HSE06 on the channel's crystal (8 atoms): 8 s on 16 vCPUs (Intel Xeon).", "melt, quench and vibrations of the glass with PET-MAD, 6 runs (114 atoms): 968 to 2,428 s each on 4 vCPUs (AMD EPYC, Intel Xeon).", "r²SCAN relaxation of the glass in the DFT code, 6 runs (114 atoms): 215 to 693 s each on 16 vCPUs (AMD EPYC, Intel Xeon).", "levels of the glass in the DFT code, once with HSE06 and twice with dielectric-dependent PBE0, 6 runs (114 atoms): 600 to 2,078 s each on 16 vCPUs (AMD EPYC, Intel Xeon).", "melt and quench of the insulator on the channel with PET-MAD, 10 runs (277 atoms): 1,181 to 1,720 s each on 16 vCPUs (AMD EPYC).", "r²SCAN relaxation of the stack in the DFT code, 10 runs (373 atoms): 213 to 654 s each on 16 vCPUs (AMD EPYC, Intel Xeon)."]}